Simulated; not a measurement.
{"formula": "HfS2", "space_group": "P-3m1", "property": "phonon-limited carrier mobility", "of": {"carriers": "electrons"}, "method": {"name": "Iterated Boltzmann equation with all phonons and electron–phonon matrix elements in PBEsol at the structure given, dipoles and quadrupoles included, on bands that our own script fitted to HSE06's, without spin–orbit coupling", "program": "ABINIT 10.8.3, and our DFT code for HSE06's bands", "known_error": "It leaves out defects, dopants and two-phonon scattering, and in our tests on ten mobilities it gave 0.7 to 3.2 times the measured value, and typically 1.7 times. None of those ten was across layers, where GaSe's electrons got 5 to 6.5 times their measured mobility."}, "notes": ["The conductivity mass is the harmonic mean over three axes.", "Values without an axis are means over directions.", "The phonon that bends the layers is hard to interpolate, and our own script may have corrected it, which moved that phonon by 15 to 27% in two tests.", "The acoustic phonons' share is that of the resistivity's mean over directions, on the coarser mesh of wavevectors.", "The remaining notes are on the crystal's structure and ground state.", "The gap in r²SCAN+rVV10 is typically 20 to 30% too narrow, by our tests."], "caution": "Some of these results are doubtful; see the notes after them.", "values": {"drift_mobility_300K_cm2_per_V_s": 31, "drift_mobility_by_axis_300K_cm2_per_V_s": {"a": 42, "c": 11}, "weighted_mobility_300K_cm2_per_V_s": 98, "diffusion_coefficient_300K_cm2_per_s": 0.8, "momentum_relaxation_time_300K_fs": 12, "acoustic_branches_share_of_resistance_to_nearest_5_percent": 10, "conductivity_mass_300K_in_electron_masses": 0.65, "conductivity_mass_by_axis_300K_in_electron_masses": {"a": 0.47, "c": 2.9}, "density_of_states_mass_of_all_valleys_300K_in_electron_masses": 2.1, "effective_density_of_states_300K_1e19_per_cm3": 7.9, "modelled_seebeck_coefficient_at_1e18_per_cm3_300K_microvolt_per_K": -550, "modelled_highest_power_factor_300K_microwatt_per_cm_K2": 11, "electronic_permittivity": 7.5, "static_permittivity": 31.1, "highest_phonon_energy_meV": 40}, "structure": {"cell": {"a": 3.63, "c": 5.879}, "sites": [["Hf", "1a", 0, 0, 0], ["S", "2d", "1/3", "2/3", 0.2446]], "relaxed_in": "r²SCAN+rVV10", "starting_structure": "a calculated one from the Materials Project"}, "ground_state": {"method": "r²SCAN+rVV10", "program": "our DFT code", "energy_above_hull_meV_per_atom": 0, "magnetic_order": "none"}, "notes_on_the_results": {"notes": ["The power factor isn't converged with the carriers' mesh of wavevectors.", "The electrons lie in three valleys at L.", "The permittivities are PBEsol's, with its gap widened by 0.89 eV, as much as HSE06 widens it between PBEsol's edges. 1/ε∞ − 1/ε₀, together with the polar phonons' energy, sets how strongly those of long wavelength scatter. At shorter wavelengths the scattering keeps more of PBEsol's own screening.", "The Seebeck coefficient and the power factor are from a model with these carriers alone, in which the conductivity is a power of the energy, fitted to the Boltzmann equation's solution. The power factor is the highest within the doping that the model covers, at about 9 × 10¹⁹ per cm³. The model leaves out scattering by dopants, screening by their carriers, and phonon drag. In our tests on 19 samples of seven crystals, within the doping that it covers, it gave 0.3 to 1.4 times the measured Seebeck coefficients, and typically 0.8 times. It gave 1.2 to 6 times four measured power factors. With a third as many wavevectors the power factor is 36% higher, so it isn't converged. On that mesh the mobility changes the other way, so the difference comes from the model's fitted exponent or the density-of-states mass.", "With PBEsol's own bands (conductivity mass 0.7 mₑ) and electronic permittivity (9.0), the mobility would be about the same. With a third as many wavevectors for the carriers, the mobility is 24% lower, so a finer mesh would probably raise it further. That is for the mean. The coarser mesh gives 31 in the basal plane and 9 along c.", "So large a static permittivity rests on soft harmonic phonons, in a functional that didn't relax the structure, and may be far off. Seven such crystals got 0.5 to 4.7 times their measured values, and typically 1.2 times.", "The remaining notes are on the crystal's structure and ground state.", "Only estimates put some other structures of this formula higher, so one may still be lower. They rest on stored DFT results in our DFT code's r²SCAN, shifted by a fit to the scale of our DFT code's r²SCAN+rVV10. Only the shift depends on structures that a learned potential relaxed."]}, "run_times": {"this_property": ["ABINIT, PBEsol search for band valleys with its ground state (3 atoms): 45 s on 32 vCPUs (AMD EPYC).", "ABINIT, PBEsol DFPT electron–phonon coupling with its ground state and iterative Boltzmann mobilities (3 atoms, 75-point q-mesh, k-meshes up to 44×44×10 near the band edge): 20 min on 60 vCPUs (AMD EPYC)."]}}